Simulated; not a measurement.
{"formula": "PuHfH4", "space_group": "P4/mmm", "property": "magnetic ground state among collinear orders", "method": {"name": "r²SCAN", "program": "dft", "known_error": "On compounds of Ce, Yb and the actinides in our tests, it told rightly whether a magnet has a net moment or is an antiferromagnet in 29 of 41, and gave moments to 30 of 43 that have no magnetic order."}, "notes": ["The moments are spins alone, and a site's is that within a sphere whose radius is about 0.4 of its atom's shortest bond.", "The values with spin–orbit coupling rest on a further run, with no atom moved and the spins started along c. All the others leave it out. A small change in an actinide's spin doesn't show that the coupling matters little.", "A partly filled 5f shell has several states in r²SCAN, and a calculation can end in one that is up to 0.1 eV per atom above the lowest, with another gap and another ranking of the magnetic orders. In our tests, r²SCAN's volumes for metals with moments on plutonium ran from 6% too small to 10% too large.", "The moments on plutonium are the spins alone, without the orbital moment, which opposes the spin and is usually as large or larger. The real moments on plutonium, and their order, may be quite different, and in many such metals they vanish. With five 5f electrons plutonium's real moment is about 1 μB at most, and with six it is zero, so a larger spin here doesn't mean a larger real moment.", "The fillings of the 5f orbitals in these states weren't compared, so some of the difference between them may not be a coupling of the spins.", "DFT can miss strong correlation in the 5f bands of plutonium, so the real states at the Fermi level may be quite different.", "r²SCAN can give a metal moments that are too large, or that the real one lacks, and can choose the wrong order."], "caution": "Some of these results are doubtful; see the notes after them.", "structure": {"cell": {"a": 3.399, "c": 5.369}, "sites": [["Pu", "1a", 0, 0, 0], ["Hf", "1d", 0.5, 0.5, 0.5], ["H", "4i", 0, 0.5, 0.2875]], "relaxed_in": "r²SCAN", "starting_structure": "a calculated one from the Alexandria database"}, "values": {"magnetic_order": "antiferromagnetic", "kind_of_order_is_decided_in_this_method": true, "net_moment_μB_per_formula_unit": 0.0, "site_moments_μB": {"Pu": [4.38, -4.38]}, "with_spin_orbit": {"sizes_of_spin_moments_μB": {"Pu": 4.16}}, "without_it_on_the_same_k_points": {"sizes_of_spin_moments_μB": {"Pu": 4.38}}, "list_of_orders": [{"order": "the ground state's order (spins opposed in half of the Pu–Pu pairs at 3.40 Å and none at 5.38 Å)", "energy_meV_per_magnetic_atom": -19.1}, {"order": "parallel spins", "energy_meV_per_magnetic_atom": 0}, {"order": "spins opposed in half of the Pu–Pu pairs at 3.40 Å and all at 5.38 Å", "energy_meV_per_magnetic_atom": 11.4}, {"order": "spins opposed in 1/4 of the Pu–Pu pairs at 3.40 Å and none at 5.38 Å", "energy_meV_per_magnetic_atom": 26}, {"order": "spins opposed in all of the Pu–Pu pairs at 3.40 Å and none at 5.38 Å", "energy_meV_per_magnetic_atom": 83}]}, "ground_state": {"method": "r²SCAN", "program": "dft", "energy_above_hull_meV_per_atom": 21}, "notes_on_the_results": {"notes": ["By their coarse meshes of k-points, the list's energies can be several meV off.", "Spins are opposed in half of the Pu–Pu pairs at 3.40 Å and in all at 4.81 Å. The spins form alternating (100) layers, 3.4 Å apart.", "This is the lowest state found from seven collinear starts. The list's distances and energies, per Pu, are from rougher runs with fewer k-points, on the structure relaxed from parallel spins. With the two compared states relaxed and with the full k-points, this state lies 24 meV per Pu below parallel spins. The list leaves out further states, from +73 up.", "In its magnetic order, a distortion strains the crystal by up to 0.6% and shifts atoms by up to 0.01 Å, which is averaged out in the structure that is given."]}}